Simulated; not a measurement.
{"formula": "La2SiO4(CO3)", "space_group": "P-1", "property": "quasiparticle band gap", "method": {"name": "G₀W₀ from r²SCAN with the DFT code's correction for the incomplete basis and the self-energy's off-diagonal terms, without phonons or spin–orbit coupling, but for the values that name the coupling", "program": "The DFT code, with the basis correction and the off-diagonal terms from", "known_error": "In our tests on 3 compounds of La or Th, G₀W₀ from r²SCAN with the basis correction and the off-diagonal terms missed 3 measured band gaps by 0.4 eV on average (by 7% in the median) and by 0.6 at worst, and was always too wide. Spin–orbit coupling was included in those tests."}, "notes": ["For the gap with spin–orbit coupling, each band edge is moved as the coupling moves it in r²SCAN.", "Excitons absorb light below this gap: by some tens of meV in a covalent semiconductor, by up to several tenths of an eV in an oxide, and by 1 to 4 eV where molecular ions or separate groups, such as NO₂⁻ or VO₄³⁻, hold them.", "Coordinates of k are in the reciprocal axes of the conventional cell."], "caution": "Some of these results are doubtful; see the notes after them.", "structure": {"cell": {"a": 6.751, "b": 6.759, "c": 7.028, "alpha": 94.42, "beta": 117.38, "gamma": 90.76}, "sites": [["La", "2i", 0.2177, 0.361, 0.2888], ["La", "2i", 0.2496, 0.0956, 0.7886], ["Si", "2i", 0.2471, 0.8502, 0.2711], ["C", "2i", 0.3155, 0.5969, 0.7666], ["O", "2i", 0.0141, 0.723, 0.1013], ["O", "2i", 0.1628, 0.0181, 0.3987], ["O", "2i", 0.1735, 0.7255, 0.7531], ["O", "2i", 0.2407, 0.4244, 0.6617], ["O", "2i", 0.3647, 0.9706, 0.1539], ["O", "2i", 0.4036, 0.6916, 0.4278], ["O", "2i", 0.475, 0.3613, 0.1201]], "relaxed_in": "r²SCAN", "starting_structure": "a guess, made by putting other elements into another crystal's structure, and relaxing or resizing it with learned potentials"}, "values": {"band_gap_eV": 7.36, "gap_type": "indirect, but nearly direct", "valence_top_at": "Γ", "conduction_bottom_at": "zone-boundary point k = (0, 0.5, 0)", "least_direct_gap_eV": 7.41, "least_direct_gap_at": "Γ", "numerical_error_eV": 0.27, "quasiparticle_weight_at_valence_top": 0.79, "quasiparticle_weight_at_conduction_bottom": 0.8, "gap_between_the_same_states_in_r²SCAN_eV": 4.86, "gap_between_the_same_states_with_bare_exchange_eV": null, "band_gap_with_spin_orbit_eV": 7.36, "least_direct_gap_with_spin_orbit_eV": 7.41}, "ground_state": {"method": "r²SCAN", "program": "dft", "energy_above_hull_meV_per_atom": 0, "band_gap_eV": 4.85, "magnetic_order": "none"}, "notes_on_the_results": {"notes": ["Other k-points, in another valley or along a flat band, lie so near an edge in energy that whether the gap is direct is too close to tell. Taken at face value, the conduction band is 0.05 eV higher at Γ than at the zone-boundary point k = (0, 0.5, 0).", "On 27 k-points, with the screening and the empty bands cut off at 100 eV, G₀W₀'s gap is an unconverged 8.45 eV between the two states that form the edges with the basis correction, but before the bands mix. Extrapolating the mesh, from 8 and 27 points, changes that by 0.00 eV. The DFT code's own correction for the incomplete basis, taken from two further runs on that finer mesh, one without it and one with it and with the program's own choice of bands and screening cutoff, changes it by −0.19 eV. The self-energy's off-diagonal terms, which let the bands mix, are from one more run on that mesh, with more bands, and change the gap by −0.90 eV. An edge lies between the mesh's points, where the correction is interpolated. The numerical error is about ±0.27 eV, mostly from the basis. The basis's share of that error isn't measured for this crystal, but is taken as 40% of the correction, and at least 0.25 eV. That of the mixing is taken as 1% of the gap.", "An edge lies at a k-point that only the coarser mesh has, so the gap with bare exchange isn't given.", "r²SCAN can mix the empty f levels of La with the d levels, which the off-diagonal terms can undo.", "The weights Z, the gaps between the same states and any remark on the bands' order are for the states before they mix.", "The compact f levels of La converge very slowly with the basis in GW, so where they form a band edge, the gap rests on the DFT code's correction for that basis, and may be off by a few tenths of an eV.", "Spin–orbit coupling changes r²SCAN's gap by under 0.02 eV.", "The quasiparticle equation is linearised, but for the off-diagonal terms' effect, which is the difference between its roots with and without them. The weights Z are from the runs without the basis correction.", "The DFT code gives the quasiparticle levels and their correction for the basis, and our own scripts extrapolate them in k-points and interpolate them onto a denser mesh of k-points."]}, "run_times": {"this_property": ["G₀W₀@r²SCAN quasiparticle energies with their ground state (22 atoms, 2×2×2 k-mesh, 716 bands, 100 eV screening cutoff): 1.7 min on 4 vCPUs (Intel Xeon).", "G₀W₀@r²SCAN quasiparticle energies with their ground state (22 atoms, 3×3×3 k-mesh, 716 bands, 100 eV screening cutoff): 3.5 min on 16 vCPUs (Intel Xeon).", "r²SCAN single point with band energies (22 atoms, 48 k-points, bands at 14 k-points): 7 s on 16 vCPUs (Intel Xeon).", "G₀W₀@r²SCAN quasiparticle energies without the basis correction, with their ground state (22 atoms, 3×3×3 k-mesh, 716 bands, 100 eV screening cutoff): 4.0 min on 4 vCPUs (Intel Xeon).", "G₀W₀@r²SCAN quasiparticle energies with the basis correction, with their ground state (22 atoms, 3×3×3 k-mesh, 527 bands, 100 eV screening cutoff): 5.1 min on 4 vCPUs (Intel Xeon).", "G₀W₀@r²SCAN quasiparticle energies with the basis correction and off-diagonal terms, with their ground state (22 atoms, 3×3×3 k-mesh, 643 bands, 100 eV screening cutoff): 23 min on 4 vCPUs (Intel Xeon).", "r²SCAN+SOC single point with band energies (22 atoms, 48 k-points, with a search for the band edges over many further k-points): 46 s on 16 vCPUs (Intel Xeon).", "Together these used 3.4 vCPU-hours."]}}